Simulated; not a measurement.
{"formula": "AgBO2", "space_group": "Cc", "property": "point defect", "of": {"defect": "Si on B's site"}, "method": {"name": "DD-RSH-CAM supercell at one k-point, with the atoms held where r²SCAN left them after a search in PBEsol, and corrected for its size", "program": "VASP 6.6.1, with our DFT code for the band gap and the permittivities, and pydefect 0.10.1 for the correction", "known_error": "Seventeen donors' levels were 0.19 eV from measured ones on average, but the six deeper than 0.1 eV were 0.4 off and the worst 1.7."}, "notes": ["Charges from +1 to −1 were calculated, in a supercell of 72 atoms whose images lie 10.4 Å apart. There, at one mean-value k-point, away from Γ, VASP relaxed nine defect structures with PBEsol, and then, with r²SCAN, the best at each charge that the defect held. A relaxation stops, often at its first step in the second functional, once it is predicted to gain under 4 meV more in the first or 8 meV in the second, and that gain is counted. One that runs out of steps may have up to 50 meV left. The size correction (after Kumagai and Oba) uses a static permittivity of 4.4 to 7.5 by axis.", "Only the nearest neighbours are listed, so longer bonds may be left out.", "In our tests on nine oxides of Zn, Cd or main-group metals, DD-RSH-CAM's gap was always wider than the measured one, by 0.7 eV on average. So this gap may be too wide, and levels may lie nearer one edge or both than is given.", "The remaining notes are on the crystal's structure and ground state.", "r²SCAN puts Cu's and Ag's filled d levels too high, so such a compound's gap is typically 0.8 to 1.5 eV too narrow, and can close."], "caution": "Some of these results are doubtful; see the notes after them.", "values": {"host_band_gap_eV": 4.57, "stable_charges": [1, 0, -1], "transition_levels": [{"charges": "+1/0", "above_valence_band_eV": 1.99, "below_conduction_band_eV": 2.57}, {"charges": "0/-1", "above_valence_band_eV": 2.32, "below_conduction_band_eV": 2.25}]}, "structure": {"cell": {"a": 4.263, "b": 12.31, "c": 4.413, "beta": 99.51}, "sites": [["Ag", "4a", 0, 0.2405, 0], ["B", "4a", 0.1445, 0.0493, 0.6115], ["O", "4a", 0.0832, 0.0366, 0.2938], ["O", "4a", 0.2612, 0.1445, 0.7315]], "relaxed_in": "r²SCAN", "starting_structure": "a calculated one from the Open Quantum Materials Database"}, "ground_state": {"method": "r²SCAN", "program": "our DFT code", "energy_above_hull_meV_per_atom": 63, "magnetic_order": "none"}, "notes_on_the_results": {"notes": ["VASP then ran DD-RSH-CAM on three of the defect's structures and on the perfect cell, with the atoms held. Those are the states that were stable in r²SCAN or might become so, and the hybrid hasn't tested any other charge. The valence-band top is the perfect cell's highest level, moved by r²SCAN's step from its k-point to the true top, and the gap of 4.6 eV is DD-RSH-CAM's by our DFT code. DD-RSH-CAM's share of exact exchange falls from 100% at short range to 30% at long range, which is the inverse of the crystal's electronic permittivity, and is half way between at 0.4 Å.", "As the Fermi level rises through the gap, the defect's charge goes from +1 to 0, then −1. (+1/0) lies 1.99 eV above the valence-band top and 2.57 eV below the conduction-band bottom. (0/−1) lies 2.32 eV above the valence-band top and 2.25 eV below the conduction-band bottom.", "Counting from the valence-band top, the study from r²SCAN's energies, in HSE06's gap of 2.8 eV, has (+1/0) at 0.74 eV; (0/−1) at 1.19 eV. That puts (+1/0) 2.04 eV and (0/−1) 1.58 eV below HSE06's conduction-band bottom.", "At a charge of +1, it has 3 O at 1.58 Å, where B had 3 O at 1.35 to 1.39 Å, and lies 0.7 Å off the site, and 2 O atoms have moved 0.6 to 0.8 Å off their sites. At a charge of 0, with one unpaired electron and 67% of the atoms' spin on one Ag, one O and one Si, it has 3 O at 1.63 Å, where B had 3 O at 1.35 to 1.39 Å, and lies 0.7 Å off the site. At a charge of −1, it has 3 O at 1.61 to 1.68 Å, where B had 3 O at 1.35 to 1.39 Å, and lies 0.4 Å off the site, and one O atom has moved 1.0 Å off its site.", "At a charge of 0, DD-RSH-CAM leaves a force of 1.7 eV/Å, net of any in the perfect cell, on an atom, so that state might gain up to some tenths of an eV by relaxing.", "The remaining notes are on the crystal's structure and ground state.", "Another structure of this formula, one from the Materials Project in space group Pbcn, lies 63 meV per atom below the crystal."]}, "run_times": {"this_property": ["Our DFT code, r²SCAN DFPT permittivity and Born charges with their ground state (8 atoms, 135 k-points, further k-points of its own for the field's response): 23 s on 16 vCPUs (AMD EPYC).", "Our DFT code, RPA@r²SCAN dielectric matrix at one q-point with its ground state (8 atoms, 6 k-points, 1,025 empty bands, 150 eV screening cutoff): 16 s on 16 vCPUs (AMD EPYC).", "Our DFT code, DD-RSH-CAM single point (8 atoms, 80 k-points): 47 s on 16 vCPUs (Intel Xeon).", "Our DFT code, r²SCAN single point (8 atoms, 80 k-points): 17 s on 4 vCPUs (AMD EPYC 7R43).", "Our DFT code, HSE06 single point (8 atoms, 80 k-points): 35 s on 16 vCPUs (AMD EPYC).", "Our DFT code, r²SCAN single point with band energies (8 atoms, 240 k-points, bands at 4 k-points): 17 s on 4 vCPUs (AMD EPYC).", "Our DFT code, r²SCAN DFPT Γ-point phonons, permittivity and Born charges with their ground state (8 atoms, 135 k-points, further k-points of its own for the field's response): 34 s on 16 vCPUs (AMD EPYC).", "pydefect, finite-size charge corrections, 11 runs: 2 to 3 s each on 4 vCPUs, summing to 27 s.", "Its runs, timed or not, include those on the perfect crystal, and the semilocal search for the defect's structures."]}}